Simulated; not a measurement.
{"material": "A free film of monoclinic (P2₁/c) Hf0.5Zr0.5O2 with (111) faces, 5 layers of cations thick, at its crystal's own lattice, with 1 × (H2O taken up) on each face of the cell", "series": ["A free film of monoclinic (P2₁/c) Hf0.5Zr0.5O2 with (111) faces, 5 layers of cations thick, at its crystal's own lattice, with both faces ended alike. What changes is the ending.", "A free film of a compound in the phase monoclinic (P2₁/c) with (111) faces, 5 layers of cations thick, at its crystal's own lattice, with 1 × (H2O taken up) on each face of the cell. What changes is the compound.", "A free film of Hf0.5Zr0.5O2 with faces that come from the fluorite cube's {111}, 5 layers of cations thick, at its crystal's own lattice, with 1 × (H2O taken up) on each face of the cell. What changes is the phase and its face.", "A free film of monoclinic (P2₁/c) Hf0.5Zr0.5O2 with (111) faces, 5 layers of cations thick, at its crystal's own lattice, with n × (H2O taken up) on each face of the cell. What changes is the number n."], "method": "Plane-wave PAW DFT in VASP 6.6.1, with static nuclei and a 600 eV cutoff, on a neutral periodic film of Zr10Hf10O42H4 with 14 Å of vacuum and a dipole correction. It was cut from the crystal's r²SCAN+rVV10 structure (indexed on a cell of 5.107, 5.209 and 5.268 Å at 90.0°, 99.2° and 90.0°), with a face of 7.295 × 7.409 Å at 115.0°. Hf and Zr fill alternate planes, which cross the film. Energies are on a 1×2 k-mesh that is shifted off Γ. Levels are on a 2×2 one with Γ, which can miss a band's edge, and so are HSE06's energies, as differences from r²SCAN+rVV10's. One-shot HSE06 is HSE06's energy and levels on r²SCAN+rVV10's orbitals, without self-consistency. There is no vibrational energy, substrate or electrode. The learned potential PET-MAD, with an electrostatic term of ours, relaxed 906 arrangements of a face on 1 cut of the crystal, with the inside held, and then 48 whole films. With its steps, r²SCAN+rVV10 relaxed 3 structures, and this is the lowest that keeps the phase. The others ended +0.13 and +0.14 eV from it. No larger cell was searched, and no other phase unless the film fell into it. Every atom was free, with no symmetry. The other functionals' values are single points on that structure and on its crystal's. By our own marks, a film keeps its phase if at most a twentieth of its middle layers' bonds break, as few are new, and as vectors they lie within 0.42 Å of the crystal's on average. A bond that moves by over 1.2 Å counts as broken.", "known_errors": ["r²SCAN+rVV10's adsorption energies of water, with no vibrations, against 10 heats measured on oxides' powders: 39% off on average (our mark is 25%), and 10 are too large in size; the changes between them are 59% off (mark 50%), and 26 of 33 go the right way. This missed our marks.", "r²SCAN+rVV10's adsorption energies of water and ammonia, with no vibrations, against 6 from thermal desorption off single faces of TiO2 and MgO: 24% off on average (our mark is 25%), and 5 are too large in size; the changes between them are 40% off (mark 50%), and 6 of 6 go the right way. This met our marks.", "r²SCAN+rVV10's surface energies with water, against 7 measured on powders: 62% off on average (our mark is 25%), and 0 are too large in size; the changes between them are 92% off (mark 50%), and 13 of 17 go the right way. This missed our marks.", "The crystals' ionisation energies in HSE06, one-shot or self-consistent, against 9 from photoemission on oxides and GaN: 7% off on average (our mark is 10%), and 3 are too large in size; the changes between them are 71% off (mark 50%), and 24 of 27 go the right way. This missed our marks.", "A search with twice the effort, from another seed, found a lower form, by over 0.02 J/m², in 3 of 34 films with an ending or moved ions that keep their phase. The largest gain was 0.09 J/m², or 8% of their mean surface energy.", "The records give the forms so found, but a film with no such start may have missed as much.", "With hydrogen on the faces, the levels depend on which of several nearly tied arrangements is lowest. In 33 of our first 94 watered films with several forms, those within 0.1 eV of each other differed by over 0.5 eV in the vacuum's step, and by up to 1.9 eV, or 30% of an ionisation energy.", "In PBEsol, Quantum ESPRESSO's energies for each area differ from VASP's by 1.1% on average, in 82 of our bare films.", "On average over the 306 of our bare Hf0.5Zr0.5O2 films that had both, one-shot HSE06 differs from self-consistent HSE06 by 0.2% in the energy for each area, +0.05 eV (+0.6%) in the ionisation energy and +0.13 eV (+2.4%) in the gap."], "thickness_at_the_crystal's_density_nm": 1.41, "r²SCAN+rVV10_phase": "Of the 56 bonds that its middle has as cut, it has broken 0, and it has made 0 new. As vectors they lie 0.05 Å from the crystal's. The coordination there is 6.7. So it keeps its phase.", "energies": {"about": "The film's energy over that of its crystal and the gases, for the area of its two faces, so it's their mean. The cell takes up 2 H2O, as free molecules at 0 K.", "surface_energy_J_per_m2": {"r²SCAN+rVV10": 1.052, "r²SCAN": 0.865, "PBEsol": 0.802, "LDA": 0.907, "one-shot HSE06": 0.806, "spread_as_percent_of_the_main_value": 24}, "the_compound's_usual_phase": "monoclinic (P2₁/c)", "the_film's_energy_over_that_phase's_crystal_and_the_gases_meV_per_cation": {"r²SCAN+rVV10": 321.8, "r²SCAN": 264.4, "PBEsol": 245.3, "LDA": 277.2, "one-shot HSE06": 246.4}, "coverage": "2.04 × (H2O taken up) per nm²", "energy_of_the_change_from_the_bare_film_eV": {"for": "each (H2O taken up)", "r²SCAN+rVV10": -1.807, "r²SCAN": -1.669, "PBEsol": -1.643, "LDA": -2.054, "one-shot HSE06": -1.492, "methods_agree_on_the_sign": "yes"}}, "r²SCAN+rVV10_stress": {"about": "The film's stress beyond its crystal's, as the mean of its two faces. It's positive where a face would shrink, and x is along the cell's first axis.", "surface_stress_N_per_m": {"xx": 4.27, "yy": 1.34, "xy": -0.8}}, "levels_eV": {"the_top's_vacuum_over_the_bottom's": {"r²SCAN+rVV10": 0.03, "r²SCAN": 0.03, "PBEsol": 0.03, "LDA": 0.03}, "about_the_edges": "Against the vacuum beside each face. The film's own edges are its last filled and first empty levels, wherever in the film they lie. The crystal's edges are those of the bulk, placed by the mean potential at the middle layers' cations, so they leave out surface states and confinement.", "the_film's_own_edges": {"r²SCAN+rVV10": {"top": {"ionisation_energy": 7.04, "electron_affinity": 2.67}, "bottom": {"ionisation_energy": 7.01, "electron_affinity": 2.65}, "gap": 4.37}, "one-shot HSE06": {"top": {"ionisation_energy": 7.78, "electron_affinity": 2.22}, "bottom": {"ionisation_energy": 7.75, "electron_affinity": 2.19}, "gap": 5.56}}, "the_crystal's_edges": {"r²SCAN+rVV10": {"top": {"ionisation_energy": 7.1, "electron_affinity": 2.83}, "bottom": {"ionisation_energy": 7.08, "electron_affinity": 2.81}, "gap": 4.27}, "one-shot HSE06": {"top": {"ionisation_energy": 7.83, "electron_affinity": 2.39}, "bottom": {"ionisation_energy": 7.81, "electron_affinity": 2.36}, "gap": 5.45}}, "change_in_the_crystal's_ionisation_energy_from_the_bare_film_as_the_faces'_mean": {"r²SCAN+rVV10": -0.19, "one-shot HSE06": -0.19, "methods_agree_on_the_sign": "yes"}}, "r²SCAN+rVV10_structure": {"about": "Coordinations are Hoppe's effective ones, with their weighted bond lengths. An anion's charge is Bader's, with its hydrogens'. A face's anions are those down to 1.2 Å under its outer layer of cations.", "space_group_within_0.05_A": "P1", "its_cut_leaves_two_like_faces": true, "the_crystal": {"coordination": 6.7, "bond_A": 2.134, "bader_charge_e": 2.66, "anions": ["4 O on 3 cations at 2.09 Å, -1.31 e", "4 O on 4 cations at 2.20 Å, -1.36 e"]}, "layers_of_cations_from_the_top": {"coordination": [5.9, 6.6, 6.7, 6.6, 5.9], "bond_A": [2.12, 2.128, 2.132, 2.129, 2.118], "bader_charge_e": [2.65, 2.66, 2.66, 2.66, 2.64]}, "spacings_between_them_A": [2.833, 2.832, 2.834, 2.83], "their_changes_from_the_crystal's_percent": [0.3, 0.3, 0.3, 0.2], "each_face's_anions_and_any_foreign_ones_inside": {"top": ["1 O on 2 cations at 2.02 Å, -1.29 e", "4 O on 3 cations at 2.14 Å, -1.33 e", "2 O on 4 cations at 2.20 Å, -1.35 e", "1 OH on 1 cation at 2.05 Å, -0.66 e", "1 OH on 2 cations at 2.12 Å, -0.67 e"], "bottom": ["1 O on 2 cations at 2.02 Å, -1.28 e", "4 O on 3 cations at 2.14 Å, -1.32 e", "2 O on 4 cations at 2.21 Å, -1.34 e", "1 OH on 1 cation at 2.04 Å, -0.66 e", "1 OH on 2 cations at 2.12 Å, -0.67 e"]}, "cell_A": [[7.295, 0.0, 0.0], [-3.13, 6.715, 0.0], [0.0, 0.0, 30.1]], "fractional_positions": {"H": "0.7657 0.3986 0.7680; 0.4836 0.3196 0.7390; 0.0782 0.8339 0.2606; 0.7972 0.7619 0.2320", "O": "0.7058 0.4574 0.7475; 0.3419 0.2490 0.7259; 0.9917 0.3391 0.7163; 0.5300 0.9771 0.7123; 0.9610 0.8621 0.7061; 0.1794 0.6779 0.6729; 0.5759 0.5417 0.6679; 0.1296 0.1691 0.6543; 0.7658 0.2732 0.6496; 0.7114 0.9160 0.6316; 0.3482 0.0067 0.6245; 0.8984 0.6565 0.6176; 0.2970 0.5046 0.6111; 0.5358 0.3392 0.5765; 0.9394 0.1822 0.5688; 0.4858 0.8274 0.5637; 0.1430 0.9299 0.5537; 0.0575 0.5640 0.5388; 0.7140 0.6717 0.5319; 0.2618 0.3222 0.5215; 0.6619 0.1663 0.5168; 0.9005 0.9972 0.4821; 0.3005 0.8365 0.4765; 0.8471 0.4865 0.4681; 0.5100 0.5947 0.4605; 0.4244 0.2289 0.4456; 0.0746 0.3304 0.4361; 0.6226 0.9755 0.4290; 0.0268 0.8244 0.4224; 0.2656 0.6592 0.3882; 0.6638 0.5017 0.3805; 0.2127 0.1515 0.3753; 0.8558 0.2421 0.3672; 0.8010 0.8847 0.3496; 0.4321 0.9907 0.3454; 0.9865 0.6155 0.3304; 0.3819 0.4850 0.3265; 0.6008 0.3026 0.2930; 0.0327 0.1814 0.2854; 0.5694 0.8173 0.2836; 0.2217 0.9043 0.2733; 0.8561 0.7034 0.2528", "Hf": "0.8110 0.0571 0.6905; 0.2694 0.9873 0.6903; 0.6235 0.6493 0.6009; 0.1802 0.7160 0.5959; 0.9832 0.3080 0.5035; 0.5505 0.3831 0.5028; 0.3483 0.9703 0.4127; 0.9068 0.0358 0.4076; 0.2926 0.7191 0.3175; 0.7071 0.6211 0.3121", "Zr": "0.8545 0.5401 0.6878; 0.2694 0.4421 0.6826; 0.6562 0.1249 0.5915; 0.2136 0.1900 0.5864; 0.0122 0.7777 0.4964; 0.5784 0.8518 0.4956; 0.3825 0.4441 0.4033; 0.9381 0.5091 0.3982; 0.2925 0.1715 0.3084; 0.7522 0.1024 0.3077"}}, "run_times": ["a crystal's r²SCAN+rVV10 relaxation in VASP, with steps from PET-MAD (12 atoms): 255 s on 16 vCPUs (AMD EPYC).", "a search of the faces with the learned potential PET-MAD, 5 runs (60 to 66 atoms): 207 to 760 s each on 16 vCPUs (AMD EPYC, Intel Xeon).", "a film's r²SCAN+rVV10 relaxation in VASP, with steps from PET-MAD, 4 runs (60 to 66 atoms): 554 to 1,086 s each on 16 vCPUs (AMD EPYC, Intel Xeon).", "relaxations with the learned potential PET-MAD, 3 runs (60 to 66 atoms): 27 to 81 s each on 8 vCPUs (AMD EPYC, Intel Xeon).", "a film's single points in VASP, in r²SCAN+rVV10, r²SCAN, PBEsol and the LDA, with Bader's charges by critic2, 2 runs (60 to 66 atoms): 1,154 to 2,263 s each on 16 vCPUs (Intel Xeon).", "a film's one-shot HSE06 single point in VASP, after one in r²SCAN+rVV10 (66 atoms): 1,324 s on 32 vCPUs (AMD EPYC).", "a crystal's single points in VASP, in r²SCAN+rVV10, r²SCAN, PBEsol and the LDA, with Bader's charges by critic2 (12 atoms): 268 s on 8 vCPUs (AMD EPYC).", "a crystal's one-shot HSE06 single point in VASP, after one in r²SCAN+rVV10, 2 runs (12 atoms): 210 to 264 s each on 8 vCPUs (AMD EPYC).", "a crystal's single points in VASP, in r²SCAN+rVV10, r²SCAN, PBEsol and the LDA, with Bader's charges by critic2 (12 atoms): 322 s on 16 vCPUs (AMD EPYC).", "a film's one-shot HSE06 single point in VASP, after one in r²SCAN+rVV10 (60 atoms): 1,545 s on 16 vCPUs (AMD EPYC).", "a molecule's r²SCAN+rVV10 relaxation in VASP, and its single points in the other functionals (3 atoms): 457 s on 16 vCPUs (AMD EPYC)."]}